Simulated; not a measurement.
{"formula": "Li2ScPaTe4", "space_group": "P2/m", "property": "band gap", "method": {"name": "HSE06, without phonons or spin–orbit coupling", "program": "dft", "known_error": "In our tests HSE06 left no gap in two magnets that are measured to have one of about 1 eV or more."}, "notes": ["The calculation keeps the crystal's symmetry, so it could miss a gap that needs orbitals or charges to order, or atoms to pair.", "The remaining notes are on the crystal's structure and ground state.", "Few compounds of Pa have been made, so a missing competing phase is likelier than usual.", "A partly filled 5f shell has several states in r²SCAN, and a calculation can end in one that is up to 0.1 eV per atom above the lowest, with another gap and another ranking of the magnetic orders. In our tests, r²SCAN's volumes for metals with moments on uranium, plutonium or americium ran from 6% too small to 15% too large.", "The ground state's moments on protactinium are the spins alone, without the orbital moments that spin–orbit coupling brings. The real moments on protactinium, and their order, may be quite different, and in many such metals they vanish.", "DFT can miss strong correlation in the 5f bands of protactinium, so the real states at the Fermi level may be quite different.", "r²SCAN+rVV10 can give a metal moments that are too large, or that the real one lacks, and can choose the wrong order."], "caution": "Some of these results are doubtful; see the notes after them.", "values": {"band_gap_eV": 0.0}, "structure": {"cell": {"a": 7.354, "b": 4.17, "c": 7.486, "beta": 108.36}, "sites": [["Li", "1a", 0, 0, 0], ["Li", "1e", 0.5, 0.5, 0], ["Sc", "1f", 0, 0.5, 0.5], ["Pa", "1g", 0.5, 0, 0.5], ["Te", "2m", 0.2371, 0, 0.7489], ["Te", "2n", 0.2336, 0.5, 0.2395]], "relaxed_in": "r²SCAN+rVV10", "starting_structure": "a calculated one from the Alexandria database"}, "ground_state": {"method": "r²SCAN+rVV10", "program": "dft", "energy_above_hull_meV_per_atom": 37, "band_gap_eV": 0.0, "band_gap_with_spin_orbit_eV": 0.0, "magnetic_order": "antiferromagnetic"}, "notes_on_the_results": {"notes": ["HSE06's state is the lower of two that were found with the d or f orbitals filled differently, by 14 meV per atom.", "The remaining notes are on the crystal's structure and ground state.", "Spin–orbit coupling takes the ground state's density of states at the Fermi level from 0.33 to 0.42 per eV per atom."]}, "run_times": {"this_property": ["HSE06 single point with band energies, 2 runs (16 atoms, 40 k-points, bands at 11 k-points, spin-polarised): 16 to 17 min each on 32 vCPUs (Intel Xeon).", "PBEsol+U single point, 4 runs (16 atoms, 6 k-points, spin-polarised): 6 s to 1.8 min each on 4 vCPUs, summing to 2.8 min.", "PBEsol+U search for the lowest filling of the orbitals (16 atoms, 6 k-points, spin-polarised, light settings): 45 s on 4 vCPUs (Intel Xeon).", "Together these used 18 vCPU-hours."]}}